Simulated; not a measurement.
{"formula": "Zr3N4", "space_group": "I-43d", "property": "relaxed structure and ground state", "method": {"name": "r²SCAN-L", "program": "VASP 6.6.1", "in_general": "The crystal is relaxed with density functional theory in VASP, a plane-wave PAW code, using r²SCAN-L, a meta-GGA functional that takes the density's Laplacian in place of the orbitals' kinetic energy, with spin. DFT starts from a learned potential's guess (PET-MAD or PET-OMat) where that lies near the starting structure, and from the starting structure too where the guess goes far. A few collinear magnetic orders are tried wherever a moment survives, and the relaxation keeps the starting symmetry unless such an order lowers it. All this is at 0 K, for perfectly ordered crystals, without zero-point energy, spin–orbit coupling, a Hubbard U or long-range dispersion forces. VASP gives the energies, forces and stresses, and our own optimiser moves the atoms and the cell, with the stress corrected for the finite cutoff. With moments it converges badly in VASP at these settings. In our tests on 16 small magnets a tenth of its runs failed, and only four crystals had a result after four or more hours on 16 CPUs. Four elements that it doesn't take here converged in it to energies that seem too low by over 0.1 eV per atom, and a compound could do the same.", "caveats": ["In our tests this functional took one or more elements, which it isn't run on, to energies that seem too low by over 0.1 eV per atom. A compound could do the same."]}, "values": {"volume_Å3_per_atom": 11.11, "density_g_per_cm3": 7.04, "formation_energy_eV_per_atom": -1.677, "band_gap_eV": 0.9, "least_direct_gap_eV": 0.9, "magnetic_order": "none"}, "structure": {"cell": {"a": 6.775}, "sites": [["Zr", "12a", 0.375, 0, 0.25], ["N", "16c", 0.0657, 0.0657, 0.0657]], "relaxed_in": "r²SCAN-L", "starting_structure": "a measured one from the Crystallography Open Database", "before_relaxation": {"space_group": "I-43d", "cell": {"a": 6.74}, "sites": [["Zr", "12a", 0.375, 0, 0.25], ["N", "16c", 0.063, 0.063, 0.063]]}}, "measured": ["Measured at an unlisted temperature: a = 6.740 Å (Zerr et al., Nature Materials, 2003; COD 1533301). That crystal was made under high pressure. The relaxed volume is 1.6% larger. In the measured cell, the relaxed fractional coordinates put every atom within 0.04 Å of its measured place."], "notes_on_the_results": {"notes": ["Relaxed Zr₃N₄: space group I-43d, 14 atoms in the primitive cell, 11.11 Å³ per atom, 7.04 g/cm³", "Neighbours: Zr has 8 N (4 at 2.22 and 4 at 2.48 Å) and 12 Zr (8 at 3.17 and 4 at 3.79 Å). N has 6 Zr (3 at 2.22 and 3 at 2.48 Å).", "Formation energy: −1.677 eV per atom, from hcp Zr (space group P6_3/mmc) and N₂ molecules.", "Magnetism: no moments survive from a start with parallel spins.", "Band gap (r²SCAN-L): 0.90 eV, direct, at Γ."]}, "run_times": {"this_calculation": ["VASP, r²SCAN-L single point, 3 runs (14 atoms): from 3.1 min (3×3×3 k-mesh, spin-polarised, light settings) to 6.8 min (6×6×6 k-mesh) on 4 vCPUs (AMD EPYC), summing to 14 min.", "The learned potential PET-OMat, finite-difference Hessian to precondition DFT's relaxation (14 atoms): 6 s on 4 vCPUs (Intel Xeon).", "VASP, r²SCAN-L relaxation (14 atoms, 4×4×4 k-mesh, 3 steps): 8.3 min on 4 vCPUs (AMD EPYC).", "VASP, r²SCAN-L single point with band energies (14 atoms, 5×5×5 k-mesh, bands at 49 k-points): 7.7 min on 4 vCPUs (AMD EPYC).", "Together these used 2.0 vCPU-hours."]}}